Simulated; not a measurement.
{"step": "Rh(CH2CHCH2)(CO)2* → Rh(CH2CHCH)(CO)2* + H*", "covered_by": "CH3*, 6 in the cell, or 5.9 a nm²", "face": "RhAl(110)", "about": "Part of a network of reactions for the thermal atomic layer deposition of RhAl on itself. The slab was cut from the crystal at rev-vdW-DF2's lattice (a = 2.990 Å), and is 6.4 Å thick, with its lowest 50% of atoms held and Al and Rh outermost. In rev-vdW-DF2 it had the lowest surface energy of 8 endings of 5 low-index faces that aren't polar, each in its smallest cell, at chemical potentials midway between those of the film's equilibria with its two neighbouring solids. In rev-vdW-DF2's tests of this slab with Cl, CO and an adatom, a finer k-mesh than the energies' moved an energy of adsorption by up to 0.04 eV (2.3%), a wider cell (where the site was the same) by 0.009 eV (0.5%), and more held layers by 0.06 eV (3.7%), where the percentages are of those energies' mean size.", "method": "Plane-wave PAW DFT in our DFT code. rev-vdW-DF2 made the structures and vibrations, from starts that learned potentials proposed, and r²SCAN+rVV10, optB88-vdW and RPBE are single points on those structures. optB88-vdW is close kin to rev-vdW-DF2, so their agreement shows little. RPBE has no dispersion, so it binds large fragments too weakly, to the slab and to each other. A star marks what is adsorbed. Energies are electronic, with no zero-point energy unless they say so. PET-MAD ran with D3 dispersion. The slab is Al32Rh32, with its lowest 32 atoms held, in a cell of 1.01 nm² by 25 Å, with a dipole correction. Its k-mesh is 2×2 shifted for structures and 3×3 for energies, which are extrapolated from a Gaussian smearing of 0.2 eV. Each energy had a search for lower electronic states. rev-vdW-DF2's also tested for a magnet, and the other methods have spin only where it found one. In a bond or a structure the slab's atoms are marked (s) and the layer's (l), and z is from the slab's highest atom under the layer alone. Atoms count as bonded within 1.22 times the sum of their covalent radii plus 0.1 Å, and hollows of different stacking aren't told apart. Wavenumbers are with the slab held still, so by the reduced mass the stretch of a bond to one of its atoms is too low, by up to about half where that atom is much the lighter. The layer is held still too, so the stretch of a heavy atom's bond to one of its light atoms can be several times too low. The layer's copies are spectators, and whatever the equation names is added to them. Every structure has that same count, which stay whole on the slab but are arranged anew, and its energy is taken against the layer alone, as its own search arranged it, which needn't be the lowest way. What is added can squeeze the spectators into the rest of a small cell, which can cost more than on a wide face at this coverage. Only a metal atom that is added, bare or in a complex, may bond to spectators, and not if one of its ligands is their like. Any other bond to one counts as another species, and so as another step. Whether such a layer would form, or last at a process's temperature, isn't tested here. Each reactant and product is at its lowest found, in a cell of its own with the whole layer. But Rh(CH2CHCH2)(CO)2* was sought by landing the free molecule, so a lower form may lie behind a barrier. A path may pass through such a form, and the values still count from the given one.", "the_layer_alone_in_rev-vdW-DF2": {"copies_by_their_bonds": {"C to 1 Rh": 4, "C to 1 Al and 1 Rh": 2}}, "search": "The learned potential PET-MAD began 18 scans and 40 guesses with the bonds half made, tried tops in 64 further arrangements of the spectators, and refined the lowest. DFT tried 2 of its lowest paths, and a lower one may exist. Moves between sites, of the spectators too, are taken to be faster than the step.", "known_errors": ["Against 15 barriers of small molecules on Ru, Rh, Ir and NiAl, derived from measurements (three are those of functionals that match molecular beams, one of them RPBE), the mean absolute error was 0.41 eV (46% of the mean size) in rev-vdW-DF2, 0.50 (55%) in r²SCAN+rVV10, 0.35 (39%) in optB88-vdW and 0.16 (18%) in RPBE. On average rev-vdW-DF2 put the 7 from the gas 0.56 eV (77%) too low, the 5 splittings on the surface 0.29 eV (31%) too low and the 3 recombinations 0.28 eV (22%) too high. In rev-vdW-DF2, 29 differences between them of over 0.2 eV (0.87 on average) were 58% off, and 86% had the right sign. So rev-vdW-DF2 missed our pass mark (0.2 eV and 25%, with differences under 50% off and 85% right in sign). RPBE met it. Trends between faces are barely tested. No measured case had a halogen, a precursor or a large ligand, or was on Mo or a silicide.", "In all 26 whole reactions that were checked against tabulated enthalpies (of metal halides, carbonyls and RuO₄), all four methods put the way from the gaseous precursor to the film too far uphill, by a mean 1.6 to 1.9 eV a molecule (47% to 57% of the mean size). Their spread doesn't show this error, and how it's shared among the steps is unknown.", "That check is of clean faces. Among spectators only two values were checked, water's binding among O on Ru and CO's barrier to burning among O on Rh (with 0.44 of a layer, against the measured 0.5), and the mean absolute error was 0.18 eV (20% of the mean size) in rev-vdW-DF2, 0.33 (37%) in r²SCAN+rVV10, 0.18 (21%) in optB88-vdW and 0.27 (30%) in RPBE. These are too few for a pass.", "A lower arrangement may exist. A fragment that is no step's reactant has seldom had such a start.", "Of 161 random states and tops on covered faces, a search twice as long from another seed found one lower by over 0.1 eV for 29 (18%), by 1.12 eV at most, and only a higher one for 25. It found one for 1 of the 2 that had none.", "In 14 random cases with no spin in the narrower cells, VASP's r²SCAN+rVV10 gave the saddles' heights over their two ends within 0.008 eV of this program's on average (1.0% of their mean size), and 0.04 eV at worst."], "outcome": "The top is a saddle that was converged on DFT's forces, with a negative curvature along its mode. DFT relaxations from its two sides gave the structures before and after it. Those could stop at 0.05 eV/Å, so either may be a shelf and no true minimum.", "top_above_the_reactants_eV": {"covered": {"rev-vdW-DF2": 1.82, "r²SCAN+rVV10": 2.06, "optB88-vdW": 1.77, "RPBE": 1.83, "range": "0.29 eV, 16% of their mean size (0.29 eV without RPBE)"}, "clean": {"rev-vdW-DF2": 1.09, "r²SCAN+rVV10": 1.1, "optB88-vdW": 1.19, "RPBE": 1.35}}, "top_above_the_free_molecule_eV": {"covered": {"rev-vdW-DF2": -0.35, "r²SCAN+rVV10": -0.62, "optB88-vdW": -0.34, "RPBE": 2.04, "range": "2.66 eV, 318% of their mean size (0.28 eV without RPBE)", "signs": "differ, but only by RPBE's"}, "clean": {"rev-vdW-DF2": -1.87, "r²SCAN+rVV10": -2.23, "optB88-vdW": -1.7, "RPBE": -0.12}}, "rise_of_the_top_from_the_clean_face_eV": {"rev-vdW-DF2": 1.52, "r²SCAN+rVV10": 1.61, "optB88-vdW": 1.37, "RPBE": 2.16, "range": "0.79 eV, 47% of their mean size (0.24 eV without RPBE)", "signs": "agree"}, "entrance": "PET-MAD pressed the molecule through the layer onto the slab and lifted it off in several ways, and DFT relaxed only the highest point of the lowest one or two, with the height of its centre held and springs that keep its bonds from stretching far, which can raise it. A point whose layer then moved by over 0.8 Å is passed over, so the easiest way in may be lower. It lay 3.4 Å from the slab, and at -0.17 eV against the free molecule in rev-vdW-DF2. So no clear barrier over the gas was seen, but the potential may hide one further in. The layer moved by up to 0.6 Å in that relaxation, so a point further in may lie higher.", "rates": {"about": "By transition-state theory, at kT/h over the highest in free energy of the top and the two sides, with no tunnelling, diffusion or count of equivalent paths. Where two fragments meet, a constant is per site, and is to be multiplied by both coverages. The adsorbate's atoms vibrate harmonically on a rigid slab, with imaginary modes and those under 50 cm⁻¹ raised to that, which understates the entropy of what is loosely bound. They leave out the layer's own vibrations and the entropy of its arrangements. The products apart have no energy here, so no rise to them is counted.", "°C": [200, 300, 400], "forward": {"rev-vdW-DF2_zero_point_change_to_the_top_eV": -0.14, "rev-vdW-DF2_prefactor_over_the_top_at_300_°C_per_s": "1.3e+13", "log10_rate_constant_per_s": {"rev-vdW-DF2": [-4.8, -1.6, 0.6], "r²SCAN+rVV10": [-7.3, -3.7, -1.2], "optB88-vdW": [-4.3, -1.2, 1.0], "RPBE": [-4.9, -1.7, 0.5], "range": [3.0, 2.5, 2.2], "range_without_RPBE": [3.0, 2.5, 2.2]}}, "from_the_gas": {"about": "Of an ideal gas that is trapped at every collision, and then either leaves or takes this step, on 15 sites a nm². It assumes a free way to where the path begins, which may be a ready hole in the layer, so the real chance may be orders of magnitude lower.", "collisions_per_site_and_s_at_10_Pa": [5700.0, 5200.0, 4800.0], "log10_chance_per_collision_if_the_way_in_is_free": {"rev-vdW-DF2": [-2.4, -3.1, -3.5], "r²SCAN+rVV10": [-0.1, -0.8, -1.6], "optB88-vdW": [-2.6, -3.2, -3.6], "RPBE": [-27.9, -24.1, -21.4], "range": [27.8, 23.3, 19.8], "range_without_RPBE": [2.5, 2.4, 2.0]}}}, "in_rev-vdW-DF2": {"apart": {"Rh(CH2CHCH2)(CO)2*": "Rh to 1 Al and 2 Rh; C to 1 Rh (×2)"}, "along_the_path": {"before": {"eV_against_the_top_on_the_structures_mesh": -1.01, "parting_C2–H3_Å": 1.09, "bonded": "Rh to 1 Al and 2 Rh; C to 1 Rh (×2)"}, "top": {"eV_against_the_top_on_the_structures_mesh": 0.0, "parting_C2–H3_Å": 1.55, "bonded": "Rh to 1 Al and 2 Rh; C to 1 Al and 1 Rh; H to 1 Rh; C to 1 Rh"}, "after": {"eV_against_the_top_on_the_structures_mesh": -0.33, "parting_C2–H3_Å": 2.42, "bonded": "Rh to 1 Al and 2 Rh; C to 1 Al and 1 Rh; H to 1 Rh; C to 1 Rh"}}, "at_the_top": {"bonds_to_the_slab_Å": {"Rh1–Al(s)": [2.59], "Rh1–Rh(s)": [2.9, 2.92], "C2–Rh(s)": [2.2], "C2–Al(s)": [2.33], "H3–Rh(s)": [1.63], "C12–Rh(s)": [1.98]}, "own_bonds_Å": {"Rh1–C2": 2.44, "Rh1–C5": 2.18, "C2–C5": 1.43, "Rh1–C7": 2.18, "C5–C7": 1.42, "Rh1–C10": 1.88, "C10–O11": 1.16, "Rh1–C12": 2.03, "C12–O13": 1.19}, "bader_charge_e": -0.79, "bader_charges_e": {"Rh1": 0.17, "C2": -0.45, "C5": -0.06, "C7": -0.1, "C10": 0.93, "O11": -1.12, "C12": 0.8, "O13": -1.13}, "work_function_eV": {"the_layer_alone": 4.5, "with_it": 4.61}, "wavenumbers_cm-1": "794i 75 83 87 90 125 137 147 217 264 278 304 374 379 397 422 450 466 500 528 560 640 754 884 929 943 982 1153 1184 1249 1379 1451 1752 1846 1953 3024 3060 3073 3118", "to_the_nearest_spectators_Å": ["H6–H(l) 2.02", "H4–C(l) 2.32", "C5–H(l) 2.45"], "structure_Å": "Rh1 0.00 0.00 2.26; C2 1.52 -1.87 1.83; H3 2.33 -3.16 1.54; H4 2.38 -1.32 2.23; C5 0.53 -2.03 2.86; H6 -0.30 -2.73 2.74; C7 0.57 -1.18 4.00; H8 1.53 -0.78 4.34; H9 -0.19 -1.30 4.77; C10 -0.58 1.49 3.24; O11 -0.95 2.33 3.94; C12 -1.88 -0.72 1.99; O13 -2.62 -0.96 2.89; Al(s) 1.02 -0.59 -0.04; Rh(s) 0.05 1.75 -0.08; Rh(s) -1.70 -0.69 0.02; Rh(s) 1.88 -2.99 -0.02; H(l) -2.17 -3.43 2.42; C(l) 4.65 -1.20 1.78; H(l) 0.96 -4.40 2.46"}}, "notes": ["In RPBE the reactant lies above the free molecule at this structure, so barriers and rates from that state mean little there."], "run_times": ["a search for a fragment's layers with the learned potential PET-MAD (120 atoms): 3,419 s on 16 vCPUs (AMD EPYC).", "anneals by molecular dynamics, and relaxations with a learned potential, and not DFT (88 atoms): 93 s on one shared H100.", "relaxations with a learned potential, and not DFT (88 atoms): 2 s on one shared H100.", "rev-vdW-DF2 relaxation of a slab in our DFT code, 5 runs (88 atoms): 100 to 308 s each on 16 vCPUs (AMD EPYC, Intel Xeon).", "rev-vdW-DF2 single point on a slab in our DFT code, with a search for lower electronic states, 4 runs (88 to 101 atoms): 44 to 290 s each on 16 vCPUs (AMD EPYC, Intel Xeon).", "a search for a fragment's poses with the learned potential PET-MAD (77 atoms): 790 s on 16 vCPUs (AMD EPYC).", "a search for a step's saddles with the learned potential PET-MAD, 2 runs (77 to 101 atoms): 624 to 1,756 s each on 16 vCPUs (AMD EPYC).", "a search for a fragment's poses among spectators with the learned potential PET-MAD (101 atoms): 1,220 s on 16 vCPUs (Intel Xeon).", "rev-vdW-DF2 search for a saddle and its ends in our DFT code, with the learned potential PET-MAD choosing the steps (101 atoms): 1,316 s on 16 vCPUs (Intel Xeon).", "r²SCAN+rVV10 single point on a slab in our DFT code, with a search for lower electronic states, 2 runs (88 to 101 atoms): 168 to 201 s each on 16 vCPUs (Intel Xeon).", "optB88-vdW single point on a slab in our DFT code, with a search for lower electronic states, 2 runs (88 to 101 atoms): 54 to 141 s each on 16 vCPUs (Intel Xeon).", "RPBE single point on a slab in our DFT code, with a search for lower electronic states, 2 runs (88 to 101 atoms): 41 to 65 s each on 16 vCPUs (Intel Xeon).", "rev-vdW-DF2 force constants of an adsorbate by finite differences in our DFT code, 3 runs (101 atoms): 311 to 642 s each on 16 vCPUs (AMD EPYC, Intel Xeon)."]}